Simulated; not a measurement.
{"formula": "CoSe", "space_group": "P6_3/mmc", "property": "phonon spectrum", "method": {"name": "harmonic phonons by finite displacements in r²SCAN", "program": "The DFT code for the forces and phonopy 4.13 for the interpolation, with our own scripts for the force constants and sums", "known_error": "In our tests on crystals that r²SCAN makes magnetic metals, the highest optical frequency at Γ, without any longitudinal shift, was typically 4% from the measured one and at worst 19% (12 crystals), but it gave a stable ferromagnet (hcp Co) a large imaginary mode in two programs."}, "notes": ["The force constants are from frozen waves at 12 distinct wavevectors, on a superlattice that is at least 14 Å across.", "The electrons are smeared by 0.15 eV, which weakens any anomaly that comes from the Fermi surface.", "The sums over the modes are given whether or not the crystal survives to each temperature, and leave out anharmonicity, thermal expansion, the electrons' part and the spins' part.", "The k-points can move a metal's low modes far: in our tests a denser mesh raised one by half in one metal, and made a large imaginary one real in another.", "An instability that the Fermi surface causes between the calculated wavevectors could be missed, as could a weak one to a uniform strain.", "The Debye temperature is that of a Debye spectrum with the same mean frequency, and can lie far from the usual one, which rests on the sound waves.", "The dispersion's lines are in the reciprocal axes of the conventional cell, and run from Γ up to the wave that doubles the primitive cell. A point with * is interpolated, which is least sure for the lowest branches, and can make a real mode imaginary.", "The remaining notes are on the crystal's structure and ground state.", "A real form can lie above another if it is made at high pressure or temperature. DFT can also misrank two forms, as r²SCAN puts rutile above anatase, and hcp Co above bcc.", "A non-collinear magnetic order, of which none was calculated, may be lower.", "Without a U, r²SCAN can turn an insulating sulfide or selenide with moments into a metal, as r²SCAN did GaV₄S₈ in our tests, though most such metals had no gap in HSE06 either.", "r²SCAN can give a metal moments that are too large, or that the real one lacks, and can choose the wrong order."], "values": {"has_imaginary_modes": false, "highest_frequency_cm-1": 231, "optical_frequencies_at_gamma_cm-1": [135, 135, 139, 159, 159, 160, 185, 217, 217], "frequencies_at_zone_boundary_cm-1": {"A": [73, 73, 73, 73, 113, 113, 155, 155, 201, 201, 201, 201], "M": [87, 98, 98, 125, 142, 143, 168, 176, 191, 191, 217, 231], "L": [89, 89, 123, 123, 142, 142, 183, 183, 191, 191, 216, 216]}, "dispersion_cm-1": {"(ζ, 0, 0)": {"ζ = 0": [0, 0, 0, 135, 135, 139, 159, 159, 160, 185, 217, 217], "ζ = 1/8*": [27, 31, 58, 133, 138, 141, 156, 159, 166, 195, 214, 217], "ζ = 1/4": [51, 58, 105, 128, 137, 153, 153, 156, 176, 212, 212, 215], "ζ = 3/8*": [73, 82, 112, 138, 138, 141, 154, 171, 186, 204, 215, 226], "ζ = 1/2": [87, 98, 98, 125, 142, 143, 168, 176, 191, 191, 217, 231]}, "(ζ, ζ, 0)": {"ζ = 0": [0, 0, 0, 135, 135, 139, 159, 159, 160, 185, 217, 217], "ζ = 1/6*": [61, 75, 111, 130, 134, 144, 163, 166, 179, 201, 215, 219], "ζ = 1/4": [91, 110, 119, 134, 135, 145, 169, 181, 189, 195, 202, 226], "ζ = 1/3*": [111, 116, 123, 123, 156, 156, 180, 182, 182, 190, 190, 225], "ζ = 1/2": [87, 98, 98, 125, 142, 143, 168, 176, 191, 191, 217, 231]}, "(0, 0, ζ)": {"ζ = 0": [0, 0, 0, 135, 135, 139, 159, 159, 160, 185, 217, 217], "ζ = 1/8*": [15, 15, 36, 125, 125, 139, 146, 164, 164, 179, 215, 215], "ζ = 1/4": [36, 36, 73, 106, 106, 121, 142, 166, 176, 176, 211, 211], "ζ = 3/8*": [57, 57, 87, 87, 101, 112, 150, 157, 190, 190, 207, 207], "ζ = 1/2": [73, 73, 73, 73, 113, 113, 155, 155, 201, 201, 201, 201]}}, "density_of_states": {"bin_width_cm-1": 20, "percent_of_modes": [0, 1, 2, 4, 10, 12, 15, 10, 10, 17, 16, 2]}, "mean_frequency_cm-1": 151, "mean_frequency_by_element_cm-1": {"Co": 158, "Se": 144}, "debye_temperature_of_the_mean_frequency_K": 289, "widest_gap_cm-1": 0, "zero_point_energy_meV_per_atom": 28.0, "vibrational_free_energy_meV_per_atom": {"50 K": 28, "100 K": 24, "200 K": 4, "298 K": -27, "600 K": -166, "1000 K": -410}, "vibrational_entropy_J_per_K_mol_atoms": {"50 K": 3.2, "100 K": 11.7, "200 K": 25.7, "298 K": 34.9, "600 K": 51.9, "1000 K": 64.6}, "isochoric_heat_capacity_J_per_K_mol_atoms": {"50 K": 7.5, "100 K": 17.0, "200 K": 22.5, "298 K": 23.8, "600 K": 24.6, "1000 K": 24.8}, "isochoric_specific_heat_at_298_K_J_per_g_K": 0.345, "mean_on_site_force_constant_N_per_m": {"Co": 93, "Se": 107}, "rms_displacement_along_one_axis_at_298_K_Å": {"Co": 0.09, "Se": 0.087}, "rms_displacement_along_one_axis_at_0_K_Å": {"Co": 0.045, "Se": 0.042}, "rms_displacement_by_axis_at_298_K_Å": {"Co": {"c": 0.096, "perpendicular to c": 0.087}, "Se": {"c": 0.097, "perpendicular to c": 0.082}}}, "structure": {"cell": {"a": 3.737, "c": 5.175}, "sites": [["Co", "2a", 0, 0, 0], ["Se", "2c", "1/3", "2/3", 0.25]], "relaxed_in": "r²SCAN", "starting_structure": "a calculated one from the Materials Project"}, "ground_state": {"method": "r²SCAN", "program": "dft", "energy_above_hull_meV_per_atom": 85, "magnetic_order": "ferromagnetic"}, "notes_on_the_results": {"notes": ["The zone's boundary is listed only where a wave doubles the cell. The softest mode there has 50% of its kinetic energy on Se and 50% on Co, and moves the atoms mostly perpendicular to c. Co moves furthest.", "The spectrum has no gap wider than 6 cm⁻¹.", "The forces are those of its calculated ferromagnetic order at 0 K.", "The remaining notes are on the crystal's structure and ground state.", "The crystal lies 85 meV per atom above another structure of this formula, one built by analogy with a form of MnSe, in space group F-43m."]}, "run_times": {"this_property": ["r²SCAN single point (4 atoms, 3,072 k-points, spin-polarised): 16 s on 4 vCPUs (AMD EPYC).", "r²SCAN single point, 29 runs (spin-polarised): from 39 s (4 atoms, 3,072 k-points) to 12 min (16 atoms, 768 k-points) on 16 vCPUs, summing to 2.3 h.", "phonopy, phonon spectrum and thermal properties from given force constants (4 atoms): 1 s on 4 vCPUs (Intel Xeon).", "phonopy, phonon density of states from given force constants (4 atoms): 1 s on 4 vCPUs (Intel Xeon).", "phonopy, phonon dispersion from given force constants (4 atoms): 2 s on 4 vCPUs (Intel Xeon).", "Together these used 37 vCPU-hours."]}}